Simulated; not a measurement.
{"formula": "SiC", "space_group": "P3m1", "property": "point defect", "of": {"defect": "C vacancy", "site": ["C", "1a", 0, 0, 0.4751]}, "method": {"name": "r²SCAN supercell at one k-point, searched from several starting structures in PBEsol, corrected for its size, and set against HSE06's band edges", "program": "VASP 6.6.1, with our DFT code for the band edges and the permittivity, and pydefect 0.10.1 for the correction", "known_error": "Seven anion vacancies' levels were 0.6 eV from measured ones on average; formation energies were 0.5 eV off for Schottky and Frenkel pairs, nearly all in halides, and a like calculation of neutral oxygen vacancies was 0.8 eV off."}, "notes": ["The remaining notes are on the crystal's structure and ground state.", "The gap in r²SCAN is typically 20 to 30% too narrow, by our tests."], "caution": "Some of these results are doubtful; see the notes after them.", "values": {"host_band_gap_eV": 2.9, "stable_charges": [2, 1, 0, -1, -2], "transition_levels": [{"charges": "+2/+1", "above_valence_band_eV": 1.69, "below_conduction_band_eV": 1.21}, {"charges": "+1/0", "above_valence_band_eV": 2.02, "below_conduction_band_eV": 0.88}, {"charges": "0/-1", "above_valence_band_eV": 2.78, "below_conduction_band_eV": 0.12}, {"charges": "-1/-2", "above_valence_band_eV": 2.87, "below_conduction_band_eV": 0.03}], "formation_energy_with_fermi_level_at_valence_band_top_eV": {"+2": 0.5, "+1": 2.18, "0": 4.2, "-1": 6.98, "-2": 9.85}, "formation_energy_with_fermi_level_in_mid_gap_eV": 3.4, "growth_for_these_energies": {"favours_the_defect": "most", "chemical_potentials_from_elements_at_0_K_eV": {"C": -0.6}, "in_equilibrium_with": ["elemental Si"]}, "opposite_growth": {"chemical_potentials_from_elements_at_0_K_eV": {"C": 0.0}, "in_equilibrium_with": ["elemental C"], "adds_to_formation_energy_eV": 0.6}, "unpaired_electrons": {"+2": 0, "+1": 1, "0": 0, "-1": 1, "-2": 0}, "capture_of_a_carrier": {"charge_before": 1, "captures": "hole", "zero_phonon_line_eV": 1.69, "relaxation_energy_eV": 0.57, "mean_phonon_energy_meV": 68, "huang_rhys_factor": 8.4, "classical_barrier_to_nonradiative_capture_eV": 0.55, "emission_peak_if_radiative_eV": 1.12, "emission_width_at_300_K_eV": 0.5}}, "structure": {"cell": {"a": 3.078, "c": 25.182}, "sites": [["Si", "1a", 0, 0, 0], ["Si", "1a", 0, 0, 0.2001], ["Si", "1a", 0, 0, 0.4001], ["Si", "1a", 0, 0, 0.6002], ["Si", "1b", "1/3", "2/3", 0.1001], ["Si", "1b", "1/3", "2/3", 0.5002], ["Si", "1b", "1/3", "2/3", 0.8001], ["Si", "1c", "2/3", "1/3", 0.3001], ["Si", "1c", "2/3", "1/3", 0.7], ["Si", "1c", "2/3", "1/3", 0.9001], ["C", "1a", 0, 0, 0.075], ["C", "1a", 0, 0, 0.275], ["C", "1a", 0, 0, 0.4751], ["C", "1a", 0, 0, 0.6752], ["C", "1b", "1/3", "2/3", 0.1753], ["C", "1b", "1/3", "2/3", 0.5754], ["C", "1b", "1/3", "2/3", 0.8753], ["C", "1c", "2/3", "1/3", 0.3753], ["C", "1c", "2/3", "1/3", 0.775], ["C", "1c", "2/3", "1/3", 0.9751]], "relaxed_in": "r²SCAN", "starting_structure": "a measured one from the Crystallography Open Database"}, "ground_state": {"method": "r²SCAN", "program": "our DFT code", "energy_above_hull_meV_per_atom": 0, "magnetic_order": "none"}, "notes_on_the_results": {"notes": ["Charges from +4 to −2 were calculated, in a supercell of 180 atoms whose images lie 9.2 Å apart. There, at one mean-value k-point, away from Γ, VASP relaxed 20 defect structures with PBEsol, and then, with r²SCAN, the best at each charge that the defect held. A relaxation stops, often at its first step in the second functional, once it is predicted to gain under 4 meV more in the first or 8 meV in the second, and that gain is counted. One that runs out of steps may have up to 50 meV left. The size correction (after Kumagai and Oba) uses a static permittivity of 9.8 to 10.3 by axis. Of three sites it is on the one that is lowest at a charge of +4, by 0.08 and 0.20 eV in PBEsol. Its other charges were started only there, and on another site its levels may differ. Of the ten sites that C has, only three were calculated.", "Aligned by the mean electrostatic potential, HSE06's valence-band top lies 0.49 eV below r²SCAN's, and its conduction-band bottom 0.03 eV above r²SCAN's, whose gap is 2.38 eV with the supercell's settings. Unless it is said below, a deep level stays put while those edges move, so its depth changes by that edge's shift.", "At a charge of +2, its 4 nearest Si (at first 1.89 Å away) move about 0.15 Å outwards. At a charge of +1, with one unpaired electron and 52% of the atoms' spin on three Si, its 4 nearest Si (at first 1.89 Å away) move about 0.05 Å outwards. At a charge of 0, its 4 nearest Si (at first 1.89 Å away) move about 0.05 Å inwards. At a charge of −1, with one unpaired electron and 48% of the atoms' spin on two Si, its 4 nearest Si (at first 1.89 Å away) move about 0.1 Å inwards. At a charge of −2, its 4 nearest Si (at first 1.89 Å away) move by up to 0.6 Å inwards.", "At a charge of +1 the defect can capture a hole from the valence-band top, which frees 1.69 eV. The atoms then move, by 1.9 amu^½ Å in mass-weighted distance, and give 0.57 eV to phonons, so the emission peaks at 1.12 eV. Of that relaxation, 0.04 eV is the correction for the cell's size, mostly for the ions' polarisation beyond it. The motion and its forces are only those within the cell. By the forces that set off that motion, the phonons' mean energy is 68 meV, and so the Huang–Rhys factor is 8.4. That makes the band 0.46 eV wide at half its height in the cold, and 0.50 eV at 300 K. The two states' parabolas cross 0.55 eV up, which is the classical barrier to capture without light. Any error in HSE06's gap passes into these energies. Stiff modes rule the phonons' mean energy, so the Huang–Rhys factor is a lower bound. In our tests in GaN, this method's emission peaks were 0.15 to 0.9 eV too low.", "That near the conduction-band bottom, and at so high a charge, (−1/−2) may not lie in the gap at all, given the error of the correction for the cell's size.", "The charge −1 is stable by only 0.04 eV, which is within this method's error, so it may not be stable at all. HSE06 often makes so wide a gap too narrow, by a few tenths of an eV or, in the widest, by over 2 eV, so levels may lie further from one edge or both than is given, and one just inside the true gap may be missed. The edges' error also passes into the formation energies of charged states, and of those with a shallow or localised carrier.", "The remaining notes are on the crystal's structure and ground state.", "Another structure of this formula is level with the crystal within the error of its estimate. The estimate rests on a stored DFT result in VASP's r²SCAN, shifted by a fit to the scale of our DFT code's r²SCAN. Only the shift depends on a structure that a learned potential relaxed."]}, "run_times": {"this_property": ["Our DFT code, r²SCAN single point (20 atoms, 64 k-points): 9 s on 4 vCPUs (AMD EPYC 7R13).", "Our DFT code, HSE06 single point (20 atoms, 64 k-points): 28 s on 16 vCPUs (AMD EPYC).", "Our DFT code, r²SCAN single point with band energies (20 atoms, 144 k-points, bands at 4 k-points): 10 s on 4 vCPUs (Intel Xeon 6975P-C).", "Our DFT code, r²SCAN DFPT Γ-point phonons, permittivity and Born charges with their ground state (20 atoms, 64 k-points, further k-points of its own for the field's response): 5 s on one H100 GPU.", "pydefect, finite-size charge corrections, 23 runs: 2 to 6 s each on 4 vCPUs, summing to 87 s.", "Its runs, timed or not, include those on the perfect crystal, and any on an element, but not those behind its hull of competing phases."]}}